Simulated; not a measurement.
{"material": "Pm-3m TbHg(111) on P-3m1 TiSe₂(0001)", "family": "joints between two conductors", "design": {"substrate": "TiSe2", "film": "TbHg", "fit": 1}, "method": "One abrupt interface between two stoichiometric slabs in vacuum, at 0 K, with the film strained to the substrate. Indices are on the axes of each space group's standard setting. Each crystal was relaxed beforehand in r²SCAN+rVV10 in VASP. The learned potential PET-MAD ranked its faces and endings, and with D3 chose the arrangement, and but for magnetic metals and some other magnets set the film's thinning and inner displacements and each slab's far face, which DFT holds as they are. r²SCAN+rVV10 in our DFT code (PAW, 480 eV, dipole correction) relaxed up to 6 Å on each side of the interface, and the same atoms of each slab alone, for up to three pairs of endings. The values are those of the pair with the highest work of separation less the cost of its two cuts, which is the potential's less what the bare slabs gain in DFT.", "check_against_measurements": {"summary": "The works were compared with published values for 30 pairs. The 6 pairs of solid elements, whose values rest on estimated surface energies, were 0.27 J/m² off (root mean square), but the 24 of a metal on a carbide, nitride or boride, mostly measured as liquid drops and then raised by 28% (the median by which the solid metals' calculated surface energies exceed their liquids' measured surface tensions), were 1.3 J/m² too high on average, and their differences hardly beat predicting none (1.15 against 1.26 J/m²). The work functions of 41 faces, nearly all of elements, were 0.31 eV off, and 0.11 eV too low on average. Works between other compounds, and the distance, are unchecked. About a fifth of the library was added after this comparison: most of its magnets, ordered alloys and semimetals, every crystal of over 24 atoms, and those with Pr, Nd or a noble gas.", "properties": {"work of separation": {"bar": "missed, with an error in a change of 1.18 J/m², against a bar of 0.45 and 1.44 for predicting no change", "least_change_taken_as_resolved": "1.45 J/m²"}, "contact potential": {"bar": "missed, with an error in a change of 0.41 eV, against a bar of 0.30 and 0.82 for predicting no change", "least_change_taken_as_resolved": "0.45 eV"}}}, "known_limit": "Where our DFT code holds a lanthanide's 4f shell in the core, it uses pslibrary's PAW files with an added f projector. That projector was set by agreement with VASP, so a repeat in VASP isn't wholly independent.", "warnings": ["The 4f electrons of Tb are held in the core, as for a trivalent atom, by pslibrary's PAW files with an added f projector that was set by agreement with VASP.", "Nothing tests how far the two crystals would react in time, or whether this interface could be grown. Other faces, endings or oxygen contents can give very different values."], "caution": "Some of these results are doubtful; see the notes after them.", "substrate": {"formula": "TiSe2", "space_group": "P-3m1", "lattice_lengths_A": [3.546, 3.546, 6.074], "face": "(0001)", "cells_in_the_ending": 1, "outer_planes_before_relaxing": "Se, Ti at 1.5 Å", "on_the_relaxed_bare_face": "each element's outermost atom lies at a depth of 0.0 Å for Se and 1.5 Å for Ti", "bare_work_function_eV": 5.5}, "film": {"formula": "TbHg", "space_group": "Pm-3m", "lattice_lengths_A": [3.695, 3.695, 3.695], "face": "(111)", "cells_in_the_ending": 1, "outer_planes_before_relaxing": "Tb, Hg at 1.1 Å, Tb at 2.1 Å", "on_the_relaxed_bare_face": "each element's outermost atom lies at a depth of 0.0 Å for Tb and 0.7 Å for Hg", "note": "The lattice lengths are the unstrained crystal's, and the bare levels the strained film's.", "bare_work_function_eV": 2.81}, "fit": "4 cells of TbHg(111) on 9 of TiSe₂(0001), with [01-1] along [11-20], in 98.0 Å² and 102 atoms; the film is strained by +1.8% and +1.8% in the plane and −0.9% along its normal", "values": {"work_of_separation_J_per_m2": 1.89, "shortest_distance_across_A": 2.75, "contact_potential_eV": -2.69}, "standard_errors": {}, "definitions": {"work_of_separation_J_per_m2": "The energy to part the interface into two relaxed slabs, with the film still strained.", "shortest_distance_across_A": "The shortest distance between an atom of the substrate and one of the film.", "contact_potential_eV": "The film's work function less the substrate's, on the bare faces that join."}, "search": ["the learned potential PET-MAD, with D3's dispersion, relaxed 32 placings of 2 pairs of endings, and has a work of separation of 2.02 J/m² for this one", "TiSe₂ ends, before relaxing and in one cell of its face, in Se, Ti at 1.5 Å", "TbHg ends, before relaxing and in one cell of its face, in Tb, Hg at 1.1 Å, Tb at 2.1 Å", "the potential has no spin, and was given Y in place of Tb"], "other_endings": ["in the same DFT with TbHg ending in Hg, Tb at 1.1 Å, Hg at 2.1 Å, which ranks 0.55 J/m² behind: contact potential −1.73 eV and work of separation 1.35 J/m², with a bare work function of 3.77 eV for TbHg and Hg–Se nearest across (its joined cell's furthest atom, of Tb, moved 0.61 Å)"], "bonding": "shortest distance across 2.75 Å (Tb–Se, the film's atom first); contacts within 1.17 times their covalent radii and 0.7 Å of both atoms' shortest: Tb–Se 12.2 per nm² at 2.75–2.89 Å", "structure": {"cell_A": [[10.638, 0.0, 0.0], [-5.319, 9.213, 0.0], [0.0, 0.0, 35.84]], "symbols": "Se Ti Se Se Ti Se Se Ti Se Se Ti Se Se Ti Se Se Ti Se Se Ti Se Se Ti Se Se Ti Se Se Ti Se Se Ti Se Se Ti Se Se Ti Se Se Ti Se Se Ti Se Se Ti Se Se Ti Se Se Ti Se Hg Tb Hg Tb Hg Tb Hg Tb Hg Tb Hg Tb Hg Tb Hg Tb Hg Tb Hg Tb Hg Tb Hg Tb Hg Tb Hg Tb Hg Tb Hg Tb Hg Tb Hg Tb Hg Tb Hg Tb Hg Tb Hg Tb Hg Tb Hg Tb", "substrate_atoms": 54, "positions_from_the_learned_potential_A": [[1.77, 1.02, 6.72], [5.31, 9.2, 8.24], [-0.0, 2.05, 9.76], [1.74, 1.07, 12.69], [10.62, 0.01, 14.15], [-0.01, 2.05, 15.8], [-0.0, 4.09, 6.72], [8.86, 3.06, 8.24], [-1.78, 5.12, 9.76], [0.02, 4.05, 12.69], [8.86, 3.07, 14.15], [-1.78, 5.2, 15.66], [-1.78, 7.17, 6.72], [7.08, 6.13, 8.24], [-3.55, 8.19, 9.76], [-1.78, 7.17, 12.65], [7.04, 6.13, 14.1], [-3.49, 8.16, 15.67], [5.32, 1.02, 6.72], [-1.78, 9.2, 8.24], [3.54, 2.05, 9.76], [5.33, 1.08, 12.69], [3.53, 0.05, 14.09], [3.54, 1.93, 15.87], [3.54, 4.09, 6.72], [1.76, 3.06, 8.24], [1.77, 5.12, 9.76], [3.54, 4.1, 12.75], [1.81, 3.1, 14.26], [1.66, 5.19, 15.86], [1.77, 7.17, 6.72], [-0.01, 6.13, 8.24], [-0.0, 8.19, 9.76], [1.82, 7.17, 12.69], [0.03, 6.13, 14.09], [-0.08, 8.15, 15.67], [8.86, 1.02, 6.72], [1.76, 9.2, 8.24], [7.09, 2.05, 9.76], [8.86, 1.03, 12.66], [7.09, 0.01, 14.15], [7.09, 2.05, 15.8], [7.09, 4.09, 6.72], [5.31, 3.06, 8.24], [5.32, 5.12, 9.76], [7.05, 4.06, 12.69], [5.26, 3.1, 14.26], [5.42, 5.19, 15.87], [5.32, 7.17, 6.72], [3.54, 6.13, 8.24], [3.54, 8.19, 9.76], [5.26, 7.17, 12.69], [3.54, 6.1, 14.26], [3.54, 8.2, 15.8], [3.52, 1.05, 29.12], [-1.79, 7.19, 28.21], [-4.46, 8.72, 27.34], [3.53, 1.04, 26.16], [-1.8, 7.18, 25.1], [-4.45, 8.72, 24.09], [3.53, 1.04, 23.03], [-1.79, 7.18, 21.94], [-4.41, 8.69, 20.85], [3.53, 0.93, 19.75], [-1.81, 7.19, 18.74], [-5.1, 9.09, 17.66], [6.18, 5.65, 29.12], [6.19, 2.58, 28.21], [3.52, 4.12, 27.34], [6.19, 5.65, 26.16], [6.18, 2.58, 25.1], [3.53, 4.12, 24.09], [6.19, 5.65, 23.03], [6.12, 2.61, 21.99], [3.52, 4.11, 20.82], [6.28, 5.7, 19.74], [6.09, 2.64, 19.0], [3.53, 4.1, 17.55], [8.84, 1.05, 29.12], [3.53, 7.19, 28.21], [0.86, 8.72, 27.34], [8.85, 1.04, 26.16], [3.52, 7.18, 25.1], [0.87, 8.72, 24.09], [8.85, 1.04, 23.03], [3.52, 7.1, 21.99], [0.82, 8.69, 20.83], [8.85, 1.03, 20.17], [3.53, 7.07, 19.0], [1.53, 9.1, 17.66], [0.86, 5.65, 29.12], [0.87, 2.58, 28.21], [-1.8, 4.12, 27.34], [0.87, 5.65, 26.16], [0.86, 2.58, 25.1], [-1.79, 4.12, 24.09], [0.87, 5.65, 23.03], [0.94, 2.62, 21.99], [-1.79, 4.16, 20.83], [0.77, 5.7, 19.72], [0.97, 2.64, 19.0], [-1.8, 3.34, 17.66]], "relaxed_positions_A": [[1.77, 1.02, 6.72], [5.31, 9.2, 8.24], [-0.0, 2.05, 9.76], [1.74, 1.07, 12.72], [10.64, -0.0, 14.19], [-0.01, 2.05, 15.83], [-0.0, 4.09, 6.72], [8.86, 3.06, 8.24], [-1.78, 5.12, 9.76], [0.02, 4.05, 12.71], [8.87, 3.09, 14.17], [-1.77, 5.2, 15.71], [-1.78, 7.17, 6.72], [7.08, 6.13, 8.24], [-3.55, 8.19, 9.76], [-1.78, 7.17, 12.73], [7.02, 6.13, 14.14], [-3.48, 8.15, 15.74], [5.32, 1.02, 6.72], [-1.78, 9.2, 8.24], [3.54, 2.05, 9.76], [5.33, 1.07, 12.72], [3.52, 0.07, 14.14], [3.55, 1.96, 15.87], [3.54, 4.09, 6.72], [1.76, 3.06, 8.24], [1.77, 5.12, 9.76], [3.53, 4.11, 12.75], [1.83, 3.1, 14.29], [1.69, 5.17, 15.86], [1.77, 7.17, 6.72], [-0.01, 6.13, 8.24], [-0.0, 8.19, 9.76], [1.82, 7.17, 12.7], [0.09, 6.09, 14.13], [-0.07, 8.15, 15.71], [8.86, 1.02, 6.72], [1.76, 9.2, 8.24], [7.09, 2.05, 9.76], [8.86, 1.03, 12.7], [7.08, -0.01, 14.17], [7.09, 2.05, 15.81], [7.09, 4.09, 6.72], [5.31, 3.06, 8.24], [5.32, 5.12, 9.76], [7.06, 4.07, 12.72], [5.24, 3.12, 14.28], [5.39, 5.16, 15.87], [5.32, 7.17, 6.72], [3.54, 6.13, 8.24], [3.54, 8.19, 9.76], [5.27, 7.17, 12.72], [3.55, 6.08, 14.29], [3.54, 8.2, 15.83], [3.53, 1.04, 29.16], [-1.78, 7.18, 28.24], [-4.45, 8.71, 27.38], [3.53, 1.03, 26.19], [-1.79, 7.18, 25.14], [-4.45, 8.71, 24.13], [3.53, 1.04, 23.07], [-1.8, 7.19, 22.02], [-4.43, 8.7, 20.92], [3.52, 0.97, 19.87], [-1.82, 7.2, 18.94], [-5.12, 9.1, 17.73], [6.19, 5.64, 29.16], [6.19, 2.57, 28.24], [3.53, 4.11, 27.38], [6.19, 5.64, 26.19], [6.19, 2.57, 25.14], [3.53, 4.11, 24.13], [6.19, 5.64, 23.07], [6.13, 2.61, 22.05], [3.52, 4.11, 20.92], [6.24, 5.68, 19.86], [6.09, 2.63, 19.07], [3.52, 4.11, 17.65], [8.85, 1.04, 29.16], [3.54, 7.18, 28.24], [0.87, 8.71, 27.38], [8.85, 1.03, 26.19], [3.53, 7.18, 25.14], [0.87, 8.71, 24.13], [8.85, 1.04, 23.07], [3.51, 7.13, 22.03], [0.81, 8.7, 20.9], [8.83, 1.05, 20.22], [3.53, 7.07, 19.06], [1.54, 9.11, 17.71], [0.87, 5.64, 29.16], [0.88, 2.57, 28.24], [-1.79, 4.11, 27.38], [0.87, 5.64, 26.19], [0.87, 2.57, 25.14], [-1.79, 4.11, 24.13], [0.87, 5.64, 23.07], [0.9, 2.62, 22.03], [-1.81, 4.17, 20.9], [0.79, 5.69, 19.85], [0.97, 2.63, 19.06], [-1.8, 3.32, 17.71]], "largest_force_eV_per_A": 0.028}, "notes_on_the_results": {"warnings": ["TiSe₂ has few states at its Fermi level, which its faces, strain or doping can therefore move, and it's calculated without spin–orbit coupling."]}, "run_times": ["structure search with the learned potential PET-MAD and D3 (102 atoms): 147 s on 16 vCPUs (AMD EPYC).", "r²SCAN+rVV10 relaxation of a slab in our DFT code, 5 runs (48 to 102 atoms): 62 to 449 s each on 16 vCPUs (Intel Xeon).", "r²SCAN+rVV10 single point of a slab in our DFT code, 2 runs (102 atoms): 661 to 1,174 s each on 60 vCPUs (Intel Xeon).", "r²SCAN+rVV10 single point of a slab in our DFT code, 3 runs (48 to 54 atoms): 175 to 361 s each on 16 vCPUs (Intel Xeon)."]}